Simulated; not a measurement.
{"formula": "Ti2NbCu", "space_group": "P4/mmm", "property": "relaxed structure and formation energy", "method": {"name": "r²SCAN", "program": "dft", "known_error": "On alloys and other crystals with few anions or none in our tests, it missed measured formation enthalpies by 0.05 eV per atom and volumes by 1.5% on average. Its competing phases and elements may have used any of our builds. Put on one zero, their energies agreed within 0.13 meV per atom in nine of ten, but about one magnetic run in fifty ended in another state."}, "notes": ["A learned potential took the relaxation's first steps, and DFT finished it. No distortion of lower symmetry was looked for, except any that an order of spins or orbitals brings, so the crystal may be unstable against one.", "The hull is built from a list of measured and predicted phases of these elements, in the same method. Most of those were relaxed by a learned potential and then loosely by DFT, which in a few left the potential's cell as it was.", "In our tests the cohesive energies of 22 transition metals missed by 0.4 eV per atom on average, and a compound carries its elements' errors in proportion.", "The states at the Fermi level are averaged over about 0.1 eV.", "The formation energy is relative to ω-Ti (lower in r²SCAN than its usual form), bcc Nb and fcc Cu.", "Our list of phases has no other structure of this formula, so none was compared."], "caution": "Some of these results are doubtful; see the notes after them.", "structure": {"cell": {"a": 3.212, "c": 6.161}, "sites": [["Ti", "2g", 0, 0, 0.2567], ["Nb", "1c", 0.5, 0.5, 0], ["Cu", "1d", 0.5, 0.5, 0.5]], "relaxed_in": "r²SCAN", "before_relaxation": {"source": "a calculated one from the Alexandria database", "space_group": "P4/mmm", "cell": {"a": 3.23, "c": 6.166}, "sites": [["Ti", "2g", 0, 0, 0.2534], ["Nb", "1c", 0.5, 0.5, 0], ["Cu", "1d", 0.5, 0.5, 0.5]]}}, "values": {"formation_energy_eV_per_atom": -0.01, "energy_above_hull_meV_per_atom": 78, "cohesive_energy_eV_per_atom": 4.93, "band_gap_eV": 0.0, "states_at_fermi_level_per_eV_per_atom": 1.06, "unenhanced_sommerfeld_coefficient_mJ_per_K2_per_mol_of_atoms": 2.49, "density_g_per_cm3": 6.59, "volume_Å3_per_atom": 15.89, "magnetic_order": "antiferromagnetic", "kind_of_order_is_decided_in_this_method": true, "net_moment_μB_per_formula_unit": 0.0, "dimensions_of_bonding": 3, "is_polar": false, "nearest_neighbours_Å": {"Ti–Cu": 2.72, "Ti–Nb": 2.77}, "neighbours": {"Ti": "4 Cu at 2.72 Å, 4 Nb at 2.77 Å and 6 Ti (1 at 3.00, 1 at 3.16 and 4 at 3.21 Å)", "Nb": "8 Ti at 2.77 Å, 2 Cu at 3.08 Å and 4 Nb at 3.21 Å", "Cu": "8 Ti at 2.72 Å and 2 Nb at 3.08 Å"}, "shortest_distances_of_other_pairs_Å": {"Cu–Cu": 3.21}, "lowest_mixture_of_other_formulas": [{"formula": "Ti2Cu", "space_group": "I4/mmm", "share_of_atoms": 0.75, "formation_energy_eV_per_atom": -0.117, "structure_is_from": "the Materials Project"}, {"formula": "Nb", "share_of_atoms": 0.25}], "energy_above_that_mixture_meV_per_atom": 78}, "notes_on_the_results": {"notes": ["DFT often gives a metal weak moments that the real one lacks, so this one's may not be real."]}, "run_times": {"relaxation_and_ground_state": ["The learned potential PET-MAD, first guess at the structure, which DFT may not use (4 atoms): 10 s on 4 vCPUs (Intel Xeon).", "r²SCAN single point, 11 runs: from 3 s (4 atoms, 486 k-points, light settings) to 32 s (8 atoms, 243 k-points, spin-polarised, light settings) on 4 vCPUs, summing to 2.3 min.", "r²SCAN single point (8 atoms, 1,728 k-points, spin-polarised): 24 s on 16 vCPUs (Intel Xeon).", "r²SCAN relaxation, 2 runs (4 atoms, 576 k-points): 7 s (6 steps) and 20 s (5 steps) on 4 vCPUs.", "r²SCAN relaxation, 4 runs: from 14 s (4 atoms, 3,388 k-points, 6 steps) to 41 s (8 atoms, 1,728 k-points, spin-polarised, 5 steps) on 16 vCPUs (Intel Xeon), summing to 92 s.", "r²SCAN single point with band energies (8 atoms, 1,728 k-points, bands at 153 k-points, spin-polarised): 28 s on 16 vCPUs (Intel Xeon).", "Together these used 50 vCPU-minutes."]}}